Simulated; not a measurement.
{"series": "Wet etching of GeH₃–H, with 3 further water molecules", "what_changes": "the etchant", "about": "These values are gathered from the members' own records, and the series may have further members that aren't given here. A pair of members is compared in the methods that have both. The methods disagree on it if two put it in opposite orders, each by more than any stated margin, and it's otherwise too close to tell if one is within that margin. Signs are counted likewise. A percentage is null where the mean size is within the margin. Agreement between methods doesn't show that they're right.", "quantities": [{"quantity": "the free-energy barrier at 25 °C, in kJ/mol, as the largest rise from the separate reactants, their complex or an intermediate", "methods_and_checks": ["Each cluster is a free molecule, whose name gives the bond that breaks after a dash, or as atoms 1 and 2 of its SMILES, and one step's rate isn't a film's etch rate. The functionals' values are def2-TZVPD single points by PySCF 2.15.1, in SMD water unless another continuum is named, on B3LYP-D4's structures, which a learned potential proposed, and with B3LYP-D4's vibrations. Any CCSD(T) is Psi4 1.11's DLPNO, with MP2's correction to the basis limit and ωB97M-V's solvation. The separate reactants are the cluster alone, and the etchant with its waters, each at 1 mol/L but for water, which is pure. Every method's barrier is along the path whose top is the lowest found by ωB97M-V, though it may start from a minimum beside that path, and every method's highest free energy is on that same path, which needn't be the lowest by the other methods. These calculations missed their check against measurements. ωB97M-V's barriers are 13 kJ/mol (17%) off on average for molecules in water, and order 49 of 53 clearly different pairs rightly, but its differences are about as far off as the measured ones are large. Against films' etch rates it's 27 kJ/mol (30%) off for Si, Ge and their compounds, and 44 (54%) too low for metals' oxides. It orders only 24 of 35 clear pairs of films rightly, and wrongly makes nitride faster than silica in dilute HF, and Ge slower than Si in H₂O₂.", {"for": ["OH⁻", "H₃O⁺ (hydrolysis)", "water, helped by H₃PO₄", "water, helped by NH₃", "OH⁻ with N(CH₃)₄⁺"], "about": "Water's own path also runs in such a bath, so a barrier above water's doesn't mean that this etchant slows the step."}, {"for": ["HF with H₃O⁺", "F⁻ with NH₄⁺", "HF₂⁻ with NH₄⁺", "OH⁻ with N(CH₃)₄⁺", "H₂O₂ with HF, as an oxidant", "H₂O₂ with F⁻, as an oxidant", "H₂O₂ with NH₃, as an oxidant", "H₂O₂ with HCl, as an oxidant", "peracetic acid with HF, as an oxidant", "H₂SO₅, as an oxidant"], "about": "The etchant's parts start together, and the cost of bringing them together from a dilute bath is left out."}, {"for": ["H₂O₂, as an oxidant", "HO₂⁻, as an oxidant", "peracetic acid, as an oxidant", "H₂O₂ with HF, as an oxidant", "H₂O₂ with F⁻, as an oxidant", "H₂O₂ with NH₃, as an oxidant", "H₂O₂ with HCl, as an oxidant", "peracetic acid with HF, as an oxidant", "H₂SO₅, as an oxidant"], "about": "In our oxidations by peroxides, ωB97M-V is on average 14 kJ/mol (about 12% of the barrier) above CCSD(T) at 100 highest saddles whose O–O is over 1.7 Å, by up to 49, but on average level with it at 292 shorter ones. So a barrier with a long O–O is probably too high, and its choice between two mechanisms with unlike O–O lengths is unreliable."}, {"for": ["H₂O₂, as an oxidant", "HO₂⁻, as an oxidant", "peracetic acid, as an oxidant", "H₂O₂ with HF, as an oxidant", "H₂O₂ with F⁻, as an oxidant", "H₂O₂ with NH₃, as an oxidant", "H₂O₂ with HCl, as an oxidant", "peracetic acid with HF, as an oxidant", "H₂SO₅, as an oxidant", "ClO⁻, as an oxidant"], "about": "The products' complex is the lowest oxidised form that was found, which may lie further steps beyond the last saddle."}, {"for": ["ClO⁻, as an oxidant"], "about": "The search sought only the transfer of the oxidant's O, and not of its Cl, which may be much faster."}], "members": [{"member": "water", "note": "Direct.", "ωB97M-V": 187.8, "PBE0-D3(BJ)": 175.0, "r²SCAN-D4": 165.5, "LC-ωPBE-D3(BJ)": 188.2, "CCSD(T)": 208.4, "ωB97M-V in C-PCM": 197.1}, {"member": "OH⁻", "note": "Associative. Its record lists a doubt.", "ωB97M-V": 117.3, "PBE0-D3(BJ)": 119.1, "r²SCAN-D4": 116.5, "LC-ωPBE-D3(BJ)": 124.5, "CCSD(T)": 128.8, "ωB97M-V in C-PCM": 116.2}, {"member": "H₃O⁺ (hydrolysis)", "note": "Direct.", "ωB97M-V": 144.4, "PBE0-D3(BJ)": 139.3, "r²SCAN-D4": 131.6, "LC-ωPBE-D3(BJ)": 150.4, "CCSD(T)": 154.8, "ωB97M-V in C-PCM": 147.5}, {"member": "HF", "note": "Direct.", "ωB97M-V": 142.5, "PBE0-D3(BJ)": 136.0, "r²SCAN-D4": 125.4, "LC-ωPBE-D3(BJ)": 144.8, "CCSD(T)": 161.9, "ωB97M-V in C-PCM": 149.4}, {"member": "F⁻", "note": "Direct.", "ωB97M-V": 170.6, "PBE0-D3(BJ)": 161.1, "r²SCAN-D4": 151.9, "LC-ωPBE-D3(BJ)": 174.8, "CCSD(T)": 185.4, "ωB97M-V in C-PCM": 165.8}, {"member": "HF₂⁻", "note": "Direct.", "ωB97M-V": 138.1, "PBE0-D3(BJ)": 131.3, "r²SCAN-D4": 121.6, "LC-ωPBE-D3(BJ)": 144.0, "CCSD(T)": 157.5, "ωB97M-V in C-PCM": 136.8}, {"member": "HF with H₃O⁺", "note": "Direct. Its zero leaves out the coming together of HF and H₃O⁺ from a dilute bath, whose free energy is +21 kJ/mol by ωB97M-V at 1 mol/L, from three waters round each.", "ωB97M-V": 133.8, "PBE0-D3(BJ)": 128.1, "r²SCAN-D4": 119.9, "LC-ωPBE-D3(BJ)": 137.6, "CCSD(T)": 147.5, "ωB97M-V in C-PCM": 141.4}, {"member": "F⁻ with NH₄⁺", "note": "Direct. Its zero leaves out the coming together of F⁻ and NH₄⁺ from a dilute bath, whose free energy is −6 kJ/mol by ωB97M-V at 1 mol/L, from three waters round each.", "ωB97M-V": 160.6, "PBE0-D3(BJ)": 150.3, "r²SCAN-D4": 144.9, "LC-ωPBE-D3(BJ)": 168.2, "CCSD(T)": 176.3, "ωB97M-V in C-PCM": 154.6}, {"member": "HF₂⁻ with NH₄⁺", "note": "Direct. Its zero leaves out the coming together of HF₂⁻ and NH₄⁺ from a dilute bath, whose free energy is +11 kJ/mol by ωB97M-V at 1 mol/L, from three waters round each.", "ωB97M-V": 127.5, "PBE0-D3(BJ)": 121.5, "r²SCAN-D4": 114.8, "LC-ωPBE-D3(BJ)": 130.9, "CCSD(T)": 144.1, "ωB97M-V in C-PCM": 129.7}, {"member": "water, helped by H₃PO₄", "note": "Direct.", "ωB97M-V": 160.1, "PBE0-D3(BJ)": 155.1, "r²SCAN-D4": 149.4, "LC-ωPBE-D3(BJ)": 162.8, "ωB97M-V in C-PCM": 185.7}, {"member": "water, helped by NH₃", "note": "Direct.", "ωB97M-V": 151.0, "PBE0-D3(BJ)": 137.3, "r²SCAN-D4": 127.7, "LC-ωPBE-D3(BJ)": 150.5, "CCSD(T)": 165.1, "ωB97M-V in C-PCM": 153.0}, {"member": "OH⁻ with N(CH₃)₄⁺", "note": "Associative. Its zero leaves out the coming together of C₄H₁₂N⁺ and OH⁻ from a dilute bath, whose free energy is +6 kJ/mol by ωB97M-V at 1 mol/L, from three waters round each. Its record lists a doubt.", "ωB97M-V": 112.4, "PBE0-D3(BJ)": 114.2, "r²SCAN-D4": 114.7, "LC-ωPBE-D3(BJ)": 119.6, "ωB97M-V in C-PCM": 113.2}, {"member": "NH₂O⁻", "note": "Direct. Its record lists a doubt.", "ωB97M-V": 125.0, "PBE0-D3(BJ)": 129.6, "r²SCAN-D4": 129.0, "LC-ωPBE-D3(BJ)": 133.1, "CCSD(T)": 136.2, "ωB97M-V in C-PCM": 130.4}, {"member": "H₂O₂, as an oxidant", "note": "Oxidation in one step. Its record lists a doubt.", "ωB97M-V": 170.2, "PBE0-D3(BJ)": 132.0, "r²SCAN-D4": 92.2, "LC-ωPBE-D3(BJ)": 194.5, "CCSD(T)": 139.3, "ωB97M-V in C-PCM": 176.2}, {"member": "HO₂⁻, as an oxidant", "note": "Oxidation in one step.", "ωB97M-V": 152.9, "PBE0-D3(BJ)": 128.0, "r²SCAN-D4": 97.7, "LC-ωPBE-D3(BJ)": 178.5, "CCSD(T)": 131.6, "ωB97M-V in C-PCM": 159.8}, {"member": "peracetic acid, as an oxidant", "note": "Oxidation in one step. Its record lists a doubt.", "ωB97M-V": 136.0, "PBE0-D3(BJ)": 105.0, "r²SCAN-D4": 71.7, "LC-ωPBE-D3(BJ)": 156.6, "ωB97M-V in C-PCM": 146.8}, {"member": "H₂O₂ with HF, as an oxidant", "note": "Oxidation in one step. Its zero leaves out the coming together of HF and H₂O₂ from a dilute bath, whose free energy is +10 kJ/mol by ωB97M-V at 1 mol/L, from three waters round each. Its record lists a doubt.", "ωB97M-V": 154.2, "PBE0-D3(BJ)": 122.3, "r²SCAN-D4": 85.7, "LC-ωPBE-D3(BJ)": 173.7, "CCSD(T)": 135.6, "ωB97M-V in C-PCM": 162.1}, {"member": "H₂O₂ with F⁻, as an oxidant", "note": "Oxidation in one step. Its zero leaves out the coming together of F⁻ and H₂O₂ from a dilute bath, whose free energy is −6 kJ/mol by ωB97M-V at 1 mol/L, from three waters round each. Its record lists a doubt.", "ωB97M-V": 182.2, "LC-ωPBE-D3(BJ)": 206.0, "ωB97M-V in C-PCM": 186.8}, {"member": "H₂O₂ with NH₃, as an oxidant", "note": "Oxidation in one step. Its zero leaves out the coming together of NH₃ and H₂O₂ from a dilute bath, whose free energy is +3 kJ/mol by ωB97M-V at 1 mol/L, from three waters round each. Its record lists a doubt.", "ωB97M-V": 164.0, "PBE0-D3(BJ)": 134.3, "r²SCAN-D4": 97.8, "LC-ωPBE-D3(BJ)": 186.3, "CCSD(T)": 141.8, "ωB97M-V in C-PCM": 179.1}, {"member": "H₂O₂ with HCl, as an oxidant", "note": "Oxidation in one step. Its zero leaves out the coming together of Cl⁻, H₃O⁺ and H₂O₂ from a dilute bath, whose free energy is +42 kJ/mol by ωB97M-V at 1 mol/L, from three waters round each. Its record lists a doubt.", "ωB97M-V": 133.0, "PBE0-D3(BJ)": 109.4, "r²SCAN-D4": 77.5, "LC-ωPBE-D3(BJ)": 153.7, "CCSD(T)": 120.5, "ωB97M-V in C-PCM": 135.0}, {"member": "peracetic acid with HF, as an oxidant", "note": "Oxidation in one step. Its zero leaves out the coming together of C₂H₄O₃ and HF from a dilute bath, whose free energy is +7 kJ/mol by ωB97M-V at 1 mol/L, from three waters round each. Its record lists a doubt.", "ωB97M-V": 136.3, "PBE0-D3(BJ)": 104.4, "r²SCAN-D4": 70.3, "LC-ωPBE-D3(BJ)": 156.0, "ωB97M-V in C-PCM": 147.2}, {"member": "H₂SO₅, as an oxidant", "note": "Oxidation in one step. Its zero leaves out the coming together of HSO₅⁻ and H₃O⁺ from a dilute bath, whose free energy is +20 kJ/mol by ωB97M-V at 1 mol/L, from three waters round each. Its record lists a doubt.", "ωB97M-V": 132.0, "PBE0-D3(BJ)": 96.9, "r²SCAN-D4": 65.8, "LC-ωPBE-D3(BJ)": 147.0, "ωB97M-V in C-PCM": 154.8}, {"member": "ClO⁻, as an oxidant", "note": "Oxidation in one step. Its record lists a doubt.", "ωB97M-V": 134.8, "PBE0-D3(BJ)": 107.4, "r²SCAN-D4": 80.7, "LC-ωPBE-D3(BJ)": 160.7, "CCSD(T)": 124.3, "ωB97M-V in C-PCM": 131.9}]}, {"quantity": "the path's highest free energy above the separate reactants at 25 °C, in kJ/mol", "methods_and_checks": ["Each cluster is a free molecule, whose name gives the bond that breaks after a dash, or as atoms 1 and 2 of its SMILES, and one step's rate isn't a film's etch rate. The functionals' values are def2-TZVPD single points by PySCF 2.15.1, in SMD water unless another continuum is named, on B3LYP-D4's structures, which a learned potential proposed, and with B3LYP-D4's vibrations. Any CCSD(T) is Psi4 1.11's DLPNO, with MP2's correction to the basis limit and ωB97M-V's solvation. The separate reactants are the cluster alone, and the etchant with its waters, each at 1 mol/L but for water, which is pure. Every method's barrier is along the path whose top is the lowest found by ωB97M-V, though it may start from a minimum beside that path, and every method's highest free energy is on that same path, which needn't be the lowest by the other methods. These calculations missed their check against measurements. ωB97M-V's barriers are 13 kJ/mol (17%) off on average for molecules in water, and order 49 of 53 clearly different pairs rightly, but its differences are about as far off as the measured ones are large. Against films' etch rates it's 27 kJ/mol (30%) off for Si, Ge and their compounds, and 44 (54%) too low for metals' oxides. It orders only 24 of 35 clear pairs of films rightly, and wrongly makes nitride faster than silica in dilute HF, and Ge slower than Si in H₂O₂.", {"for": ["OH⁻", "H₃O⁺ (hydrolysis)", "water, helped by H₃PO₄", "water, helped by NH₃", "OH⁻ with N(CH₃)₄⁺"], "about": "Water's own path also runs in such a bath, so a barrier above water's doesn't mean that this etchant slows the step."}, {"for": ["HF with H₃O⁺", "F⁻ with NH₄⁺", "HF₂⁻ with NH₄⁺", "OH⁻ with N(CH₃)₄⁺", "H₂O₂ with HF, as an oxidant", "H₂O₂ with F⁻, as an oxidant", "H₂O₂ with NH₃, as an oxidant", "H₂O₂ with HCl, as an oxidant", "peracetic acid with HF, as an oxidant", "H₂SO₅, as an oxidant"], "about": "The etchant's parts start together, and the cost of bringing them together from a dilute bath is left out."}, {"for": ["H₂O₂, as an oxidant", "HO₂⁻, as an oxidant", "peracetic acid, as an oxidant", "H₂O₂ with HF, as an oxidant", "H₂O₂ with F⁻, as an oxidant", "H₂O₂ with NH₃, as an oxidant", "H₂O₂ with HCl, as an oxidant", "peracetic acid with HF, as an oxidant", "H₂SO₅, as an oxidant"], "about": "In our oxidations by peroxides, ωB97M-V is on average 14 kJ/mol (about 12% of the barrier) above CCSD(T) at 100 highest saddles whose O–O is over 1.7 Å, by up to 49, but on average level with it at 292 shorter ones. So a barrier with a long O–O is probably too high, and its choice between two mechanisms with unlike O–O lengths is unreliable."}, {"for": ["H₂O₂, as an oxidant", "HO₂⁻, as an oxidant", "peracetic acid, as an oxidant", "H₂O₂ with HF, as an oxidant", "H₂O₂ with F⁻, as an oxidant", "H₂O₂ with NH₃, as an oxidant", "H₂O₂ with HCl, as an oxidant", "peracetic acid with HF, as an oxidant", "H₂SO₅, as an oxidant", "ClO⁻, as an oxidant"], "about": "The products' complex is the lowest oxidised form that was found, which may lie further steps beyond the last saddle."}, {"for": ["ClO⁻, as an oxidant"], "about": "The search sought only the transfer of the oxidant's O, and not of its Cl, which may be much faster."}], "members": [{"member": "water", "ωB97M-V": 187.8, "PBE0-D3(BJ)": 175.0, "r²SCAN-D4": 165.5, "LC-ωPBE-D3(BJ)": 188.2, "CCSD(T)": 208.4, "ωB97M-V in C-PCM": 197.1}, {"member": "OH⁻", "ωB97M-V": 117.3, "PBE0-D3(BJ)": 119.1, "r²SCAN-D4": 116.5, "LC-ωPBE-D3(BJ)": 124.5, "CCSD(T)": 128.8, "ωB97M-V in C-PCM": 116.2}, {"member": "H₃O⁺ (hydrolysis)", "ωB97M-V": 144.4, "PBE0-D3(BJ)": 139.3, "r²SCAN-D4": 131.6, "LC-ωPBE-D3(BJ)": 150.4, "CCSD(T)": 154.8, "ωB97M-V in C-PCM": 147.5}, {"member": "HF", "ωB97M-V": 142.5, "PBE0-D3(BJ)": 136.0, "r²SCAN-D4": 125.4, "LC-ωPBE-D3(BJ)": 144.8, "CCSD(T)": 161.9, "ωB97M-V in C-PCM": 149.4}, {"member": "F⁻", "ωB97M-V": 170.6, "PBE0-D3(BJ)": 161.1, "r²SCAN-D4": 151.9, "LC-ωPBE-D3(BJ)": 174.8, "CCSD(T)": 185.4, "ωB97M-V in C-PCM": 165.8}, {"member": "HF₂⁻", "ωB97M-V": 138.1, "PBE0-D3(BJ)": 131.3, "r²SCAN-D4": 121.6, "LC-ωPBE-D3(BJ)": 144.0, "CCSD(T)": 157.5, "ωB97M-V in C-PCM": 136.8}, {"member": "HF with H₃O⁺", "ωB97M-V": 133.8, "PBE0-D3(BJ)": 128.1, "r²SCAN-D4": 119.9, "LC-ωPBE-D3(BJ)": 137.6, "CCSD(T)": 147.5, "ωB97M-V in C-PCM": 141.4}, {"member": "F⁻ with NH₄⁺", "ωB97M-V": 160.6, "PBE0-D3(BJ)": 150.3, "r²SCAN-D4": 144.9, "LC-ωPBE-D3(BJ)": 168.2, "CCSD(T)": 176.3, "ωB97M-V in C-PCM": 154.6}, {"member": "HF₂⁻ with NH₄⁺", "ωB97M-V": 127.5, "PBE0-D3(BJ)": 121.5, "r²SCAN-D4": 114.8, "LC-ωPBE-D3(BJ)": 130.9, "CCSD(T)": 144.1, "ωB97M-V in C-PCM": 129.7}, {"member": "water, helped by H₃PO₄", "ωB97M-V": 160.1, "PBE0-D3(BJ)": 155.1, "r²SCAN-D4": 149.4, "LC-ωPBE-D3(BJ)": 162.8, "ωB97M-V in C-PCM": 185.7}, {"member": "water, helped by NH₃", "ωB97M-V": 151.0, "PBE0-D3(BJ)": 137.3, "r²SCAN-D4": 127.7, "LC-ωPBE-D3(BJ)": 150.5, "CCSD(T)": 165.1, "ωB97M-V in C-PCM": 153.0}, {"member": "OH⁻ with N(CH₃)₄⁺", "ωB97M-V": 112.4, "PBE0-D3(BJ)": 114.2, "r²SCAN-D4": 114.7, "LC-ωPBE-D3(BJ)": 119.6, "ωB97M-V in C-PCM": 113.2}, {"member": "NH₂O⁻", "ωB97M-V": 125.0, "PBE0-D3(BJ)": 129.6, "r²SCAN-D4": 129.0, "LC-ωPBE-D3(BJ)": 133.1, "CCSD(T)": 136.2, "ωB97M-V in C-PCM": 130.4}, {"member": "H₂O₂, as an oxidant", "ωB97M-V": 170.2, "PBE0-D3(BJ)": 132.0, "r²SCAN-D4": 92.2, "LC-ωPBE-D3(BJ)": 194.5, "CCSD(T)": 139.3, "ωB97M-V in C-PCM": 176.2}, {"member": "HO₂⁻, as an oxidant", "ωB97M-V": 152.9, "PBE0-D3(BJ)": 128.0, "r²SCAN-D4": 97.7, "LC-ωPBE-D3(BJ)": 178.5, "CCSD(T)": 131.6, "ωB97M-V in C-PCM": 159.8}, {"member": "peracetic acid, as an oxidant", "ωB97M-V": 136.0, "PBE0-D3(BJ)": 105.0, "r²SCAN-D4": 71.7, "LC-ωPBE-D3(BJ)": 156.6, "ωB97M-V in C-PCM": 146.8}, {"member": "H₂O₂ with HF, as an oxidant", "ωB97M-V": 154.2, "PBE0-D3(BJ)": 122.3, "r²SCAN-D4": 85.7, "LC-ωPBE-D3(BJ)": 173.7, "CCSD(T)": 135.6, "ωB97M-V in C-PCM": 162.1}, {"member": "H₂O₂ with F⁻, as an oxidant", "ωB97M-V": 182.2, "LC-ωPBE-D3(BJ)": 206.0, "ωB97M-V in C-PCM": 186.8}, {"member": "H₂O₂ with NH₃, as an oxidant", "ωB97M-V": 164.0, "PBE0-D3(BJ)": 134.3, "r²SCAN-D4": 97.8, "LC-ωPBE-D3(BJ)": 186.3, "CCSD(T)": 141.8, "ωB97M-V in C-PCM": 179.1}, {"member": "H₂O₂ with HCl, as an oxidant", "ωB97M-V": 133.0, "PBE0-D3(BJ)": 109.4, "r²SCAN-D4": 77.5, "LC-ωPBE-D3(BJ)": 153.7, "CCSD(T)": 120.5, "ωB97M-V in C-PCM": 135.0}, {"member": "peracetic acid with HF, as an oxidant", "ωB97M-V": 136.3, "PBE0-D3(BJ)": 104.4, "r²SCAN-D4": 70.3, "LC-ωPBE-D3(BJ)": 156.0, "ωB97M-V in C-PCM": 147.2}, {"member": "H₂SO₅, as an oxidant", "ωB97M-V": 132.0, "PBE0-D3(BJ)": 96.9, "r²SCAN-D4": 65.8, "LC-ωPBE-D3(BJ)": 147.0, "ωB97M-V in C-PCM": 154.8}, {"member": "ClO⁻, as an oxidant", "ωB97M-V": 134.8, "PBE0-D3(BJ)": 107.4, "r²SCAN-D4": 80.7, "LC-ωPBE-D3(BJ)": 160.7, "CCSD(T)": 124.3, "ωB97M-V in C-PCM": 131.9}]}, {"quantity": "the free energy of the whole reaction with the neutral reagent, between separate molecules with no explicit water at 25 °C, in kJ/mol", "methods_and_checks": ["Each cluster is a free molecule, whose name gives the bond that breaks after a dash, or as atoms 1 and 2 of its SMILES, and one step's rate isn't a film's etch rate. The functionals' values are def2-TZVPD single points by PySCF 2.15.1, in SMD water unless another continuum is named, on B3LYP-D4's structures, which a learned potential proposed, and with B3LYP-D4's vibrations. Any CCSD(T) is Psi4 1.11's DLPNO, with MP2's correction to the basis limit and ωB97M-V's solvation. The separate reactants are the cluster alone, and the etchant with its waters, each at 1 mol/L but for water, which is pure.", "Against eight measured equilibria, ωB97M-V's net reactions are 28 kJ/mol (109%) too favourable for the four in which HF replaces a borate's OH, and 6 (47%) off on average for the rest.", {"for": ["HF"], "about": "Against the NBS tables (Wagman et al., J. Phys. Chem. Ref. Data 11, Suppl. 2, 1982), ωB97M-V in SMD hydrates a lone HF 14 kJ/mol (43%) too weakly, and a water 4 kJ/mol (16%) too strongly, which by itself makes the side with HF too high."}], "members": [{"member": "water", "ωB97M-V": 1.5, "PBE0-D3(BJ)": 7.2, "r²SCAN-D4": -1.9, "LC-ωPBE-D3(BJ)": 5.3, "CCSD(T)": 4.7, "ωB97M-V in C-PCM": -0.6}, {"member": "HF", "ωB97M-V": -30.3, "PBE0-D3(BJ)": -22.2, "r²SCAN-D4": -33.8, "LC-ωPBE-D3(BJ)": -26.1, "CCSD(T)": -23.2, "ωB97M-V in C-PCM": -28.6}, {"member": "H₂O₂, as an oxidant", "ωB97M-V": -356.0, "PBE0-D3(BJ)": -351.0, "r²SCAN-D4": -351.1, "LC-ωPBE-D3(BJ)": -356.7, "CCSD(T)": -365.7, "ωB97M-V in C-PCM": -348.2}, {"member": "peracetic acid, as an oxidant", "ωB97M-V": -359.3, "PBE0-D3(BJ)": -352.1, "r²SCAN-D4": -344.9, "LC-ωPBE-D3(BJ)": -361.1, "CCSD(T)": -366.3, "ωB97M-V in C-PCM": -349.6}, {"member": "H₂SO₅, as an oxidant", "ωB97M-V": -378.2, "PBE0-D3(BJ)": -373.1, "r²SCAN-D4": -365.7, "LC-ωPBE-D3(BJ)": -382.4, "CCSD(T)": -385.5, "ωB97M-V in C-PCM": -369.5}], "agreement": {"margin": 4.0, "all methods": {"on_each_member's_sign": {"agree": 4, "disagree": 0, "too_close_to_tell": 1}, "on_each_pair's_order": {"agree": 9, "disagree": 1}}, "PBE0-D3(BJ) against ωB97M-V": {"on_each_member's_sign": {"agree": 4, "disagree": 0, "too_close_to_tell": 1}, "on_each_pair's_order": {"agree": 9, "disagree": 0, "too_close_to_tell": 1}, "mean_difference": 6.22, "mean_absolute_difference_as_percent_of_the_mean_size": 2.8, "mean_absolute_difference_in_changes_between_members_as_percent_of_their_mean_size": 0.8}, "r²SCAN-D4 against ωB97M-V": {"on_each_member's_sign": {"agree": 4, "disagree": 0, "too_close_to_tell": 1}, "on_each_pair's_order": {"agree": 9, "disagree": 0, "too_close_to_tell": 1}, "mean_difference": 4.98, "mean_absolute_difference_as_percent_of_the_mean_size": 3.4, "mean_absolute_difference_in_changes_between_members_as_percent_of_their_mean_size": 4.8}, "LC-ωPBE-D3(BJ) against ωB97M-V": {"on_each_member's_sign": {"agree": 4, "disagree": 0, "too_close_to_tell": 1}, "on_each_pair's_order": {"agree": 9, "disagree": 0, "too_close_to_tell": 1}, "mean_difference": 0.26, "mean_absolute_difference_as_percent_of_the_mean_size": 1.3, "mean_absolute_difference_in_changes_between_members_as_percent_of_their_mean_size": 2.1}, "CCSD(T) against ωB97M-V": {"on_each_member's_sign": {"agree": 4, "disagree": 0, "too_close_to_tell": 1}, "on_each_pair's_order": {"agree": 9, "disagree": 0, "too_close_to_tell": 1}, "mean_difference": -2.74, "mean_absolute_difference_as_percent_of_the_mean_size": 3.0, "mean_absolute_difference_in_changes_between_members_as_percent_of_their_mean_size": 4.1}, "ωB97M-V in C-PCM against ωB97M-V": {"on_each_member's_sign": {"agree": 4, "disagree": 0, "too_close_to_tell": 1}, "on_each_pair's_order": {"agree": 9, "disagree": 0, "too_close_to_tell": 1}, "mean_difference": 5.16, "mean_absolute_difference_as_percent_of_the_mean_size": 2.7, "mean_absolute_difference_in_changes_between_members_as_percent_of_their_mean_size": 2.8}}}]}